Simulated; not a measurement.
{"formula": "Ca7IrN6", "space_group": "Ibam", "property": "electric field gradients and quadrupole couplings", "method": {"name": "r²SCAN", "program": "dft", "known_error": "These runs use the DFT code's usual PAW data, as the ground state did."}, "notes": ["The gradients are for atoms at rest. Vzz is the tensor's principal value of largest size. A coupling is the size of eQVzz/h, for the isotope's tabulated quadrupole moment Q (Stone, IAEA, INDC(NDS)-0833, 2021). A site's number counts its element's sites in the structure's order.", "Spin–orbit coupling is left out, which can move the gradients at and beside Ir. In our tests it moved some heavy elements' by next to nothing, and Bi's in Bi₂Se₃ by over half.", "The gradient at Ir depends on how its open d shell is filled, which spin–orbit coupling, left out here, can change. In our tests on four salts of Fe with nearly degenerate d orbitals, the splittings were mostly 1.6 to 3 times too large.", "The remaining notes are on the crystal's structure and ground state.", "With spin–orbit coupling a gap in r²SCAN is usually too narrow, so it needn't be nearer the real one than the gap without.", "The magnetic orders were compared without spin–orbit coupling, which is strong on Ir, and can change which is lowest.", "r²SCAN can choose the wrong magnetic order, or give one to a crystal that really has none."], "caution": "Some of these results are doubtful; see the notes after them.", "values": {"sites": {"Ca1": {"Vzz_1e21_V_per_m2": 7.28, "asymmetry": 0.55, "isotope": "43Ca", "quadrupole_coupling_size_MHz": 7.18, "highest_NQR_line_MHz": 1.49}, "Ca2": {"Vzz_1e21_V_per_m2": 3.76, "asymmetry": 0.08, "isotope": "43Ca", "quadrupole_coupling_size_MHz": 3.71, "highest_NQR_line_MHz": 0.794}, "Ca3": {"Vzz_1e21_V_per_m2": 1.83, "asymmetry": 0.86, "isotope": "43Ca", "quadrupole_coupling_size_MHz": 1.81, "highest_NQR_line_MHz": 0.357}, "Ir": {"Vzz_1e21_V_per_m2": 30.3, "asymmetry": 0.15, "Vzz_axis": "along c", "isotope": "191Ir", "quadrupole_coupling_size_MHz": 597, "highest_NQR_line_MHz": 300}, "N1": {"Vzz_1e21_V_per_m2": -1.1, "asymmetry": 0.14, "isotope": "14N", "quadrupole_coupling_size_MHz": 0.543, "highest_NQR_line_MHz": 0.427}, "N2": {"Vzz_1e21_V_per_m2": 2.79, "asymmetry": 0.64, "isotope": "14N", "quadrupole_coupling_size_MHz": 1.38, "highest_NQR_line_MHz": 1.25}}}, "structure": {"cell": {"a": 6.366, "b": 11.666, "c": 12.074}, "sites": [["Ca", "4a", 0, 0, 0.25], ["Ca", "8j", 0.2238, 0.0461, 0], ["Ca", "16k", 0.127, 0.2799, 0.1307], ["Ir", "4b", 0.5, 0, 0.25], ["N", "8j", 0.1074, 0.8502, 0], ["N", "16k", 0.203, 0.3828, 0.3032]], "relaxed_in": "r²SCAN", "starting_structure": "a calculated one from the Materials Project"}, "ground_state": {"method": "r²SCAN", "program": "dft", "energy_above_hull_meV_per_atom": 86, "magnetic_order": "antiferromagnetic"}, "notes_on_the_results": {"notes": ["By Löwdin's projections in the DFT code, Ir's d orbitals hold 7.27 electrons, and dxy + dx²−y² − (dxz + dyz)/2 − dz² is −0.58, with z along the axis of Vzz. These counts move charge from anions to cations, so they compare only between sites with like neighbours, and to about 0.03 electron. A positive imbalance makes Vzz more positive, but uneven p orbitals, which aren't counted, often outweigh it.", "The gradient at Ir is less sure than the known error says.", "The gradients are those of the magnetic state, whose order, uneven filling of the orbitals or slight distortion can give a site a gradient or an asymmetry that the structure's symmetry forbids. Where it makes a site's atoms differ, the largest is given. Vzz runs from +3.55 to +3.76 at Ca2. An NQR line leaves out the hyperfine field of that order, which would split it.", "Where the asymmetry is near 1, Vzz's sign and axis say little.", "The remaining notes are on the crystal's structure and ground state.", "In its magnetic order, a distortion shifts atoms by up to 0.01 Å, which is averaged out in the structure that is given.", "The ground state's band edges weren't searched for again with spin–orbit coupling, so its gap with that may be too wide.", "Without a U, the gap in r²SCAN of a compound with moments on an open d shell can be several times too narrow."]}, "run_times": {"this_property": ["r²SCAN single point with electric field gradients (56 atoms, 45 k-points, spin-polarised): 66 s on 16 vCPUs (Intel Xeon).", "r²SCAN single point (56 atoms, 45 k-points, spin-polarised): 78 s on 16 vCPUs (AMD EPYC).", "Together these used 38 vCPU-minutes."]}}